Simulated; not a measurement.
{"formula": "Bi2NiTiO6", "space_group": "R3", "property": "refractive index and optical absorption", "method": {"name": "r²SCAN+U by independent particles, moved to HSE06's gap, without excitons, local fields, phonons or spin–orbit coupling", "program": "dft", "known_error": "We have no test on magnets, and in our tests on 54 other crystals with direct gaps over 1.2 eV, it missed the refractive index measured below the gap by 3% on average."}, "notes": ["In a magnet one shift for all transitions is crude, and those within an ion's own shell, which colour many such crystals, are missing. If p, d or f levels of Bi form a band edge, spin–orbit coupling mixes them, which can brighten a weak or forbidden transition, though not one that parity forbids.", "Spin–orbit coupling, which is left out, narrows the band gap by an estimated 0.29 eV, and may move the onsets by as much.", "The onsets share the error of HSE06's gap. In our tests on 44 magnetic insulators of 3d metals, HSE06 missed the measured gap, mostly an edge of absorption, by 0.7 eV on average, and was usually too wide.", "The remaining notes are on the crystal's structure and ground state.", "In our tests on oxides of divalent Mn or Ni, the gap in r²SCAN with a U was mostly too narrow, by up to 1.8 eV.", "With spin–orbit coupling a gap in r²SCAN+U is usually too narrow, so it needn't be nearer the real one than the gap without.", "r²SCAN+U can choose the wrong magnetic order, or give one to a crystal that really has none."], "values": {"refractive_index_at_long_wavelengths": 2.44, "electronic_permittivity": 5.95, "refractive_index_at_589_nm": 2.55, "refractive_index_at_589_nm_by_polarisation": {"across c": 2.59, "along c": 2.47}, "birefringence_at_long_wavelengths": 0.09, "birefringence_at_589_nm": 0.113, "abbe_number": 17, "onset_of_direct_absorption_at_1_per_μm_eV": 3.92, "onset_above_band_gap_eV": 0.16, "onset_of_direct_absorption_at_10_per_μm_eV": 4.06, "direct_absorption_at_589_nm_per_μm": 0, "efficiency_of_an_ideal_solar_cell_0.5_μm_thick_by_direct_absorption_percent": 0.1}, "structure": {"cell": {"a": 5.577, "c": 13.894}, "sites": [["Bi", "3a", 0, 0, 0], ["Bi", "3a", 0, 0, 0.4938], ["Ni", "3a", 0, 0, 0.716], ["Ti", "3a", 0, 0, 0.2193], ["O", "9b", 0.1025, 0.3621, 0.7847], ["O", "9b", 0.1065, 0.768, 0.2828]], "relaxed_in": "r²SCAN+U (U = 2.4 eV on Ni and 1.4 eV on Ti)", "starting_structure": "a calculated one from the Alexandria database"}, "ground_state": {"method": "r²SCAN+U", "program": "dft", "energy_above_hull_meV_per_atom": 27, "magnetic_order": "antiferromagnetic"}, "notes_on_the_results": {"notes": ["Every transition is moved up by 0.74 eV, which makes the least direct gap 3.76 eV, as in HSE06. That is also its band gap.", "The transition across r²SCAN+U's least direct gap is weak: its Kane energy 2|p|²/m is 0.14 eV, as a mean over polarisations (0.00 across c and 0.43 along c). The first transition at that point whose mean Kane energy is 1 eV or more lies 1.52 eV higher.", "The polarisations' onsets lie close together: their spread, from where one reaches 1 per μm to where all do, is 0.04 eV.", "Up to 11 eV, the mean ε₂, smoothed, has a peak of 9.4 at 7.3 eV."]}, "run_times": {"this_property": ["HSE06 single point with band energies (20 atoms, 32 k-points, bands at 1 k-point, spin-polarised): 90 s on 16 vCPUs (AMD EPYC).", "r²SCAN+U single point with independent-particle optics, 2 runs (20 atoms, 196 k-points, spin-polarised): 59 s (1 k-point for the optics, 51 empty bands) and 19 min (76 empty bands) on 16 vCPUs (AMD EPYC).", "Together these used 5.8 vCPU-hours."]}}